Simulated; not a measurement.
{"formula": "TlSbCl6", "space_group": "C2/c", "property": "relaxed structure and formation energy", "method": {"name": "r²SCAN+rVV10", "program": "our DFT code"}, "notes": ["DFT took every step of the relaxation. No distortion of lower symmetry was looked for, except any that an order of spins or orbitals brings, so the crystal may be unstable against one.", "The values with spin–orbit coupling rest on a further run, with no atom moved. All the others leave it out. In our tests on six compounds, our DFT code and VASP differed by 0.01 eV per atom on average in the coupling's effect on the formation energy.", "The hull is built from a list of measured and predicted phases of these elements, in the same method. Most of those were relaxed by a learned potential and then loosely by DFT, which in a few left the potential's cell as it was.", "Without spin–orbit coupling, which lowers free atoms of Tl, Pb, Bi and Po, the cohesive energy is too high.", "A label such as Cl1 counts that element's sites, in the structure's order.", "The formation energy is relative to hcp Tl, rhombohedral Sb and Cl₂ molecules.", "Without spin–orbit coupling, the gap in r²SCAN+rVV10 of a halide of Tl or Pb is typically about 10% too narrow."], "caution": "Some of these results are doubtful; see the notes after them.", "structure": {"cell": {"a": 11.847, "b": 6.16, "c": 11.852, "beta": 101.05}, "sites": [["Tl", "4e", 0, 0.4179, 0.25], ["Sb", "4c", 0.25, 0.25, 0], ["Cl", "8f", 0.0757, 0.1033, 0.8896], ["Cl", "8f", 0.1458, 0.433, 0.5345], ["Cl", "8f", 0.2092, 0.0868, 0.1705]], "relaxed_in": "r²SCAN+rVV10", "before_relaxation": {"source": "a calculated one from the Alexandria database", "space_group": "C2/c", "cell": {"a": 11.531, "b": 8.181, "c": 11.413, "beta": 93.04}, "sites": [["Tl", "4e", 0, 0.5014, 0.25], ["Sb", "4c", 0.25, 0.25, 0], ["Cl", "8f", 0.0713, 0.1602, 0.902], ["Cl", "8f", 0.1722, 0.4751, 0.5116], ["Cl", "8f", 0.1749, 0.182, 0.1873]]}}, "values": {"formation_energy_eV_per_atom": -1.066, "energy_above_hull_meV_per_atom": 0, "cohesive_energy_eV_per_atom": 2.69, "band_gap_eV": 2.56, "gap_is_direct": false, "least_direct_gap_eV": 2.58, "density_g_per_cm3": 4.22, "volume_Å3_per_atom": 26.53, "magnetic_order": "none", "formation_energy_with_spin_orbit_eV_per_atom": -1.037, "band_gap_with_spin_orbit_eV": 2.56, "least_direct_gap_with_spin_orbit_eV": 2.58, "dimensions_of_bonding": 3, "is_polar": false, "nearest_neighbours_Å": {"Sb–Cl": 2.39, "Tl–Cl": 3.42}, "neighbours": {"Tl": "12 Cl at 3.42 to 3.64 Å [TlCl₁₂ anticuboctahedron]", "Sb": "6 Cl (4 at 2.39 and 2 at 2.40 Å) [SbCl₆ octahedron]", "Cl1": "1 Sb at 2.40 Å and 2 Tl at 3.42 and 3.64 Å", "Cl2": "1 Sb at 2.39 Å and 2 Tl at 3.47 and 3.48 Å", "Cl3": "1 Sb at 2.39 Å and 2 Tl at 3.48 and 3.55 Å"}, "lowest_mixture_of_other_formulas": [{"formula": "SbCl5", "space_group": "P2_1/c", "share_of_atoms": 0.45, "formation_energy_eV_per_atom": -0.907, "structure_is_from": "the Materials Project"}, {"formula": "Tl5SbCl12", "space_group": "I4_1/amd", "share_of_atoms": 0.45, "formation_energy_eV_per_atom": -1.12, "structure_is_by_analogy": true}, {"formula": "SbCl3", "space_group": "Pnma", "share_of_atoms": 0.1, "formation_energy_eV_per_atom": -1.099, "structure_is_from": "the Materials Project"}], "energy_above_that_mixture_meV_per_atom": -43}, "notes_on_the_results": {"notes": ["The crystal's relaxation moved far from the starting structure.", "Through its 12 Cl, Tl shares faces with 2 Sb, edges with 4 Tl and 2 Sb, and corners with 4 Tl and 2 Sb. Through its 6 Cl, Sb shares faces with 2 Tl, edges with 2 Tl, and corners with 2 Tl.", "Started from a learned potential's guess instead, DFT relaxes the crystal into another form, which isn't clearly lower.", "No moments survive from a start with parallel spins.", "The band gap is indirect, from the zone-boundary point k = (0.5, 0.5, 0) to Γ. The least direct gap lies at Γ. Here k is in the reciprocal axes of the conventional cell."], "on_the_method": {"known_error": "On compounds with a large volume per atom in our tests, it missed measured formation enthalpies by 0.06 eV per atom and volumes by 1.7% on average. Its competing phases and elements may have used any of our builds. Put on one zero, their energies agreed within 0.13 meV per atom in nine of ten, but about one magnetic run in fifty ended in another state."}}, "run_times": {"relaxation_and_ground_state": ["The learned potential PET-MAD, first guess at the structure, which DFT may not use (16 atoms): 13 s on 4 vCPUs (AMD EPYC).", "Our DFT code, r²SCAN+rVV10 single point (16 atoms, 24 k-points, spin-polarised): 7 s on 16 vCPUs (Intel Xeon).", "Our DFT code, r²SCAN+rVV10 single point, 2 runs (16 atoms): 6 s (16 k-points) and 27 s (18 k-points, spin-polarised) on 4 vCPUs.", "Our DFT code, r²SCAN+rVV10 relaxation, 6 runs (16 atoms): from 6 s (98 k-points, 2 steps) to 16 s (24 k-points, 9 steps) on 16 vCPUs, summing to 61 s.", "Our DFT code, r²SCAN+rVV10 single point with band energies, 2 runs (16 atoms, 24 k-points): 11 s (bands at 79 k-points) and 20 s (bands at 75 k-points) on 16 vCPUs (Intel Xeon).", "Our DFT code, r²SCAN+rVV10+SOC single point with band energies (16 atoms, 16 k-points, bands at 12 k-points): 18 s on 16 vCPUs (Intel Xeon).", "Together these used 34 vCPU-minutes."]}}